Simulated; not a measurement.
{"formula": "Y3Ru2Pt", "space_group": "P4/mmm", "property": "orbital make-up of the electronic states", "method": {"name": "r²SCAN, with Löwdin's projections of the states", "program": "our DFT code", "known_error": "In our tests on 61 crystals, our DFT code and VASP agreed within 0.05 eV on a centre and 1 point on a share nine times in ten, but another choice of orbitals often changes a share by 10 to 60% of itself, and typically moves a centre by 0.1 eV, or by 0.3 for an early metal's d and 0.7 for a metal's p."}, "notes": ["Our DFT code projects the states on free atoms' orbitals, made orthogonal by Löwdin's method, and our own script averages over energy, so counts and shares are approximate.", "A shell's centre is the mean energy of the middle 80% of its filled states, over all its element's atoms, and its marks are the means around their 10% and 90% points. Its count includes its share of the bonds, so a formally empty shell has one too.", "Energies are from the Fermi level, and states are counted down to −12 eV, or −17 for Y 4d. A shell may have gaps between its marks, so its centre is a mean and needn't be a level. Weight in a distant band can pull a mark far out, and the centre too.", "Densities of states are of both spins, and are converged to about 5%, except beside narrow peaks and in dips. Those at the Fermi level are averaged over about 0.1 eV, so beside a steep edge they take in its tail.", "The rest of the states lies in shells that aren't named, such as most elements' outer s, or in no orbital, as between the atoms. Most metals' empty p shells aren't projected on, so their neighbours' counts and shares take in part of that weight.", "The d shell of Y is wide enough to take in part of the neighbours' states, so its weight in the filled states and at the Fermi level can be too high.", "These states are calculated without spin–orbit coupling, which would split Pt 5d."], "values": {"filled_shells": {"Y 4d": {"electrons_per_atom": 2.0, "centre_eV": -2.09, "lower_mark_eV": -4.0, "upper_mark_eV": -0.5}, "Ru 4d": {"electrons_per_atom": 7.5, "centre_eV": -1.49, "lower_mark_eV": -2.6, "upper_mark_eV": -0.6}, "Pt 5d": {"electrons_per_atom": 9.0, "centre_eV": -3.32, "lower_mark_eV": -4.1, "upper_mark_eV": -1.9}}, "states_at_the_fermi_level_per_eV_per_atom": 0.37, "mean_states_per_eV_per_atom_in_ranges_from_the_fermi_level": {"−1.5 to 0 eV": 1.3, "−0.3 to 0 eV": 0.48, "0 to 0.3 eV": 0.32, "0 to 1.5 eV": 0.43}, "shares_at_the_fermi_level_percent": {"Y 4d": 43, "Ru 4d": 27, "Pt 5d": 4, "the rest": 25}, "states_at_the_fermi_level_per_eV_per_atom_of_its_element": {"Y 4d": 0.32, "Ru 4d": 0.3, "Pt 5d": 0.088}}, "structure": {"cell": {"a": 3.444, "c": 10.115}, "sites": [["Y", "1a", 0, 0, 0], ["Y", "2g", 0, 0, 0.3284], ["Ru", "2h", 0.5, 0.5, 0.1693], ["Pt", "1d", 0.5, 0.5, 0.5]], "relaxed_in": "r²SCAN", "starting_structure": "a calculated one from the Alexandria database"}, "ground_state": {"method": "r²SCAN", "program": "our DFT code", "energy_above_hull_meV_per_atom": 4, "magnetic_order": "none"}, "notes_on_the_results": {"notes": ["Within 1.5 eV of the Fermi level the density of states, per eV and atom and averaged over about 0.1 eV, is highest (2.19) at the lower end of that range. Within 1.5 eV of the Fermi level it is lowest (0.25) at +0.40 eV."]}, "run_times": {"this_property": ["Our DFT code, r²SCAN single point with density of states (6 atoms, 400 k-points, 2,527-point k-mesh for the density of states): 24 s on 4 vCPUs (AMD EPYC)."]}}